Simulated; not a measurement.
{"material": "ZrIr₃ on 4H-SiC(000-1)", "family": "contacts to silicon carbide", "design": {"semiconductor": "4H-SiC", "face": "(000-1)", "contact": "ZrIr3"}, "name": "ZrIr₃ on 4H-SiC(000-1)", "semiconductor": "4H-SiC", "semiconductor_face": "(000-1)", "contact": "ZrIr3", "contact_structure": "relaxed from COD 1523584", "contact_space_group": "Pm-3m", "spin": "none, so any magnetic order is left out", "terminating_element": null, "segregated_element": null, "method": "Periodic cells of alternating semiconductor and contact, each with two interfaces and its own orientation of the contact, which takes the strain. The learned potential PET-MAD chose each cell's endings and arrangement. Our DFT code then relaxed all but the semiconductor's middle in r²SCAN (PAW, 480 eV). A barrier joins r²SCAN's Fermi level to the bulk's HSE06 band edges through the electrostatic potential in that middle, with spin–orbit coupling in the valence edge. It is the named face's, and the interface energy is the mean of that face's and the opposite one's. The interface energy is against the bulk semiconductor and the strained contact, whose strain energy is the learned potential's, at the chemical potentials given, which are in the middle of any range that is left free, and against the pure element for any added atoms. That with no reservoir has each cell at the potentials that favour it least, of those that the two crystals allow. A relaxation has settled once its forces are under 0.12 eV/Å and the next step promises under 0.03 eV, or once they are under 0.35 eV/Å and two steps have gained under 0.03 eV.", "check_against_measurements": {"summary": "This method failed its comparison with measurements on such contacts. Against 8 published barriers of cleanly laid or reacted contacts on bare 6H-SiC, it was 0.39 eV off (root mean square), and 0.18 eV too high on average. Seven more, on oxygen-covered 3C-SiC, were 0.71 eV too low. Over all 15, the difference between two contacts was 0.51 eV off, which is worse than the 0.41 eV of predicting none, and had the right sign in only 12 of 23 pairs that differ by 0.2 eV or more. Most compounds, and interface energies, are unchecked. The calculated gaps are 0.11 to 0.14 eV under the measured ones in Hara's thesis (Kyoto University). So these values are this method's, and aren't known to be a real contact's.", "properties": {}}, "notes": ["on this polar face the barrier is rough, as the potential's slope in the semiconductor's middle is followed in a straight line to the face", "every interface is clean and at 0 K; the search lets the outer 3 to 4 Å of each crystal mix, which for a reactive metal can take up most or all of the contact, as that may be only 11 Å thick", "the search is short and can miss the lowest arrangement, and the barriers have no image lowering or band bending", "the k-mesh is shifted to leave out the zone's centre, so states at a band's very edge aren't sampled; a negative barrier means that the Fermi level lies in the band, and its size is rough", "VASP supplied the band edges' small steps from the k-mesh to the true extrema, and the spin–orbit shift", "the search could add or remove outer atoms, so the element that meets the contact needn't be the one that usually ends this face"], "electron_barrier_eV": 1.41, "hole_barrier_eV": 1.72, "hse06_band_gap_eV": 3.14, "interface_energy_J_per_m2": 1.23, "interface_energy_with_no_reservoir_J_per_m2": 1.62, "values_are": "means over the cells", "cells_without_a_result": 0, "barrier_standard_error_eV": 0.7, "barrier_standard_error_is": "from these cells' scatter", "chemical_potentials_against_the_elements_eV": {"Si": -0.36, "C": -0.36, "Zr": -1.61, "Ir": -0.54}, "cells": [{"contact_face": "(100)", "contact_strains_percent": [-1.0, -4.8], "area_angstrom2": 73.7, "formula": "C72Ir59Si82Zr20", "electron_barrier_eV": 0.71, "hole_barrier_eV": 2.42, "interface_energy_J_per_m2": 1.07, "rough_electron_barrier_at_the_opposite_face_eV": 1.35, "k_mesh": [6, 2, 1], "largest_force_eV_per_angstrom": 0.105, "relaxation_settled": true, "thickest_mixed_layer_angstrom": 0.9, "contact_atoms": 79, "contact_atoms_over_3.6_angstrom_from_the_semiconductors": 50, "structure_from_the_learned_potential": {"lattice_angstrom": [[4.614, 2.664, 0.0], [-9.227, 10.655, 0.0], [-2.037, 5.685, 38.144]], "species": ["Ir", "Ir", "Ir", "Ir", "Ir", "Ir", "Ir", "Ir", "Ir", "Ir", "Si", "Ir", "Zr", "Zr", "Zr", "Zr", "Ir", "Zr", "Ir", "Ir", "Si", "Si", "Si", "Si", "Si", "Si", "Si", "Si", "Si", "C", "C", "C", "C", "C", "C", "C", "C", "C", "Si", "Si", "Si", "Si", "Si", "Si", "Si", "Si", "Si", "C", "C", "C", "C", "C", "C", "C", "C", "C", "Si", "Si", "Si", "Si", "Si", "Si", "Si", "Si", "Si", "C", "C", "C", "C", "C", "C", "C", "C", "C", "Si", "Si", "Si", "Si", "Si", "Si", "Si", "Si", "Si", "C", "C", "C", "C", "C", "C", "C", "C", "C", "Si", "Si", "Si", "Si", "Si", "Si", "Si", "Si", "Si", "C", "C", "C", "C", "C", "C", "C", "C", "C", "Si", "Si", "Si", "Si", "Si", "Si", "Si", "Si", "Si", "C", "C", "C", "C", "C", "C", "C", "C", "C", "Si", "Si", "Si", "Si", "Si", "Si", "Si", "Si", "Si", "C", "C", "C", "C", "C", "C", "C", "C", "C", "Si", "Si", "Si", "Si", "Si", "Si", "Si", "Si", "Si", "C", "C", "C", "C", "C", "C", "C", "C", "C", "Si", "Si", "Si", "Si", "Si", "Si", "Si", "Si", "Si", "Ir", "Ir", "Ir", "Ir", "Ir", "Ir", "Ir", "Ir", "Ir", "Ir", "Ir", "Ir", "Zr", "Zr", "Ir", "Ir", "Zr", "Zr", "Zr", "Ir", "Ir", "Ir", "Ir", "Ir", "Ir", "Ir", "Ir", "Ir", "Ir", "Ir", "Zr", "Zr", "Zr", "Zr", "Zr", "Ir", "Ir", "Ir", "Ir", "Ir", "Ir", "Ir", "Ir", "Ir", "Ir", "Ir", "Ir", "Ir", "Ir", "Ir", "Zr", "Zr", "Zr", "Zr", "Zr", "Ir", "Ir", "Ir", "Ir", "Ir"], "cartesian_positions_angstrom": [[-2.229, 4.449, -14.729], [0.044, 5.768, -14.728], [-6.401, 11.694, -14.708], [-1.334, 8.181, -14.708], [-8.756, 10.33, -14.705], [-3.608, 6.874, -14.692], [-0.88, 2.037, -14.672], [1.41, 3.363, -14.67], [-2.719, 10.528, -14.66], [-4.96, 9.236, -14.638], [-6.829, 9.785, -13.305], [-4.03, 5.0, -12.8], [1.818, 5.282, -12.775], [-5.458, 7.268, -12.772], [1.001, 1.44, -12.716], [-1.723, 6.323, -12.688], [3.24, 2.864, -12.66], [-4.572, 11.213, -12.658], [-0.453, 3.876, -12.643], [-3.22, 8.751, -12.497], [-3.248, 5.253, -10.533], [4.479, 2.681, -10.478], [-0.023, 5.226, -10.474], [-6.232, 10.597, -10.465], [-1.619, 8.075, -10.418], [-3.023, 10.496, -10.404], [1.66, 2.812, -10.392], [-1.362, 2.738, -10.368], [-4.455, 8.076, -10.321], [-1.595, 6.207, -9.95], [-4.618, 11.498, -9.927], [1.497, 0.922, -9.917], [1.551, 6.166, -9.852], [-6.141, 8.849, -9.825], [-4.654, 6.26, -9.78], [3.132, 3.631, -9.636], [0.097, 3.574, -9.62], [-3.038, 8.884, -9.511], [-1.562, 6.209, -7.96], [-4.622, 11.527, -7.943], [1.521, 0.904, -7.939], [1.541, 6.199, -7.922], [-6.15, 8.87, -7.89], [-4.627, 6.225, -7.877], [3.092, 3.58, -7.799], [0.032, 3.563, -7.789], [-3.066, 8.879, -7.716], [-7.702, 9.77, -7.325], [-0.015, 7.091, -7.315], [-6.152, 12.418, -7.3], [-1.549, 4.448, -7.284], [-4.638, 9.782, -7.243], [-3.076, 7.074, -7.236], [0.027, 1.777, -7.215], [-6.135, 7.123, -7.201], [1.555, 4.463, -7.201], [0.015, 1.775, -5.334], [-7.696, 9.77, -5.381], [-6.152, 12.423, -5.372], [-6.141, 7.113, -5.326], [-4.627, 9.78, -5.345], [-0.007, 7.097, -5.381], [-3.072, 7.084, -5.344], [1.544, 4.454, -5.329], [-1.545, 4.447, -5.368], [1.547, 0.881, -4.727], [-6.161, 8.89, -4.721], [-4.613, 11.552, -4.731], [-4.613, 6.205, -4.721], [-3.081, 8.877, -4.728], [-3.079, 3.565, -4.724], [-1.532, 6.212, -4.724], [3.081, 3.546, -4.724], [-0.003, 3.557, -4.722], [1.538, 0.888, -2.832], [-6.152, 8.879, -2.832], [-4.614, 11.543, -2.832], [-4.614, 6.215, -2.832], [-3.076, 8.879, -2.832], [-3.076, 3.552, -2.832], [-1.538, 6.215, -2.832], [3.076, 3.552, -2.832], [0.0, 3.552, -2.832], [-6.152, 10.655, -2.209], [-4.614, 7.991, -2.209], [-3.076, 10.655, -2.209], [-3.076, 5.327, -2.209], [-1.538, 7.991, -2.209], [-1.538, 2.664, -2.209], [0.0, 5.327, -2.209], [0.0, 0.0, -2.209], [1.538, 2.664, -2.209], [-6.152, 10.655, -0.315], [-4.614, 7.991, -0.315], [-3.076, 10.655, -0.315], [-3.076, 5.327, -0.315], [-1.538, 7.991, -0.315], [-1.538, 2.664, -0.315], [0.0, 5.327, -0.315], [0.0, 0.0, -0.315], [1.538, 2.664, -0.315], [1.538, 0.888, 0.315], [-6.152, 8.879, 0.315], [-4.614, 11.543, 0.315], [-4.614, 6.215, 0.315], [-3.076, 8.879, 0.315], [-3.076, 3.552, 0.315], [-1.538, 6.215, 0.315], [3.076, 3.552, 0.315], [0.0, 3.552, 0.315], [1.538, 0.888, 2.203], [-6.152, 8.879, 2.203], [-4.614, 11.543, 2.203], [-4.614, 6.215, 2.203], [-3.076, 8.879, 2.203], [-3.076, 3.552, 2.203], [-1.538, 6.215, 2.203], [3.076, 3.552, 2.203], [0.0, 3.552, 2.203], [0.0, 1.776, 2.826], [-7.69, 9.767, 2.826], [-6.152, 12.431, 2.826], [-6.152, 7.103, 2.826], [-4.614, 9.767, 2.826], [0.0, 7.103, 2.826], [-3.076, 7.103, 2.826], [1.538, 4.44, 2.826], [-1.538, 4.44, 2.826], [0.004, 1.767, 4.709], [-7.693, 9.764, 4.726], [-6.144, 12.431, 4.737], [-6.158, 7.11, 4.709], [-4.609, 9.773, 4.738], [-0.01, 7.111, 4.7], [-3.073, 7.093, 4.707], [1.53, 4.446, 4.706], [-1.535, 4.427, 4.7], [1.542, 0.882, 5.358], [-6.155, 8.884, 5.358], [-4.603, 11.548, 5.431], [-4.625, 6.228, 5.338], [-3.064, 8.858, 5.356], [-3.091, 3.57, 5.331], [-1.529, 6.192, 5.332], [3.064, 3.571, 5.356], [0.006, 3.534, 5.338], [-3.115, 3.603, 7.198], [-1.511, 6.153, 7.199], [-4.636, 6.242, 7.208], [0.013, 3.516, 7.209], [-7.687, 11.533, 7.236], [-6.158, 8.882, 7.236], [3.038, 3.606, 7.234], [-3.045, 8.817, 7.235], [-4.599, 11.549, 7.368], [-3.111, 5.407, 7.839], [0.053, 5.254, 7.84], [-1.591, 2.775, 7.848], [-1.465, 7.887, 7.848], [-4.631, 8.028, 7.877], [1.564, 2.626, 7.876], [-0.042, 0.099, 7.906], [-3.009, 10.566, 7.908], [-6.161, 10.646, 7.918], [-1.853, 3.276, 9.679], [-1.161, 7.407, 9.679], [-0.338, 0.661, 9.714], [-2.673, 10.023, 9.718], [-3.312, 5.801, 9.691], [0.294, 4.879, 9.693], [-4.76, 8.293, 9.758], [1.731, 2.382, 9.757], [-6.155, 10.649, 9.811], [0.786, 6.674, 11.082], [-1.516, 5.332, 11.086], [-2.925, 7.779, 11.119], [2.199, 4.23, 11.122], [-0.107, 2.888, 11.126], [-5.24, 6.451, 11.128], [-5.67, 12.486, 11.277], [-4.324, 10.152, 11.284], [-6.601, 8.838, 11.308], [-7.948, 11.171, 11.311], [-3.379, 5.898, 13.231], [0.344, 4.78, 13.232], [-1.991, 3.495, 13.3], [-1.046, 7.184, 13.301], [-0.608, 1.1, 13.285], [-2.429, 9.578, 13.286], [1.724, 2.394, 13.368], [-4.757, 8.288, 13.368], [-3.831, 11.997, 13.381], [-6.134, 10.667, 13.379], [-2.895, 7.727, 15.321], [0.79, 6.671, 15.294], [-5.672, 12.544, 15.364], [-6.593, 8.793, 15.361], [-0.141, 2.952, 15.321], [-4.279, 10.126, 15.362], [-5.205, 6.392, 15.321], [2.17, 4.285, 15.323], [-7.986, 11.206, 15.363], [-1.518, 5.337, 15.295], [-4.747, 8.261, 17.356], [-1.058, 7.2, 17.347], [1.703, 2.421, 17.36], [-3.827, 12.001, 17.379], [-1.983, 3.48, 17.353], [-2.437, 9.588, 17.358], [-3.361, 5.861, 17.34], [-0.605, 1.093, 17.363], [-6.135, 10.669, 17.367], [0.321, 4.815, 17.341], [-2.907, 7.734, 19.373], [0.785, 6.668, 19.382], [-5.676, 12.538, 19.383], [-6.59, 8.798, 19.387], [-0.134, 2.952, 19.389], [-4.29, 10.126, 19.383], [-5.209, 6.399, 19.374], [2.168, 4.279, 19.387], [-7.976, 11.209, 19.386], [-1.519, 5.338, 19.386], [-4.752, 8.258, 21.395], [-1.073, 7.214, 21.378], [1.714, 2.422, 21.404], [-3.826, 11.999, 21.361], [-1.978, 3.47, 21.378], [-2.447, 9.591, 21.405], [-3.375, 5.874, 21.404], [-0.592, 1.082, 21.409], [-6.131, 10.672, 21.435], [0.324, 4.812, 21.463]]}, "structure_relaxed_in_r2scan": {"lattice_angstrom": [[4.614, 2.664, 0.0], [-9.227, 10.655, 0.0], [-2.125, 5.74, 38.21]], "species": ["Ir", "Ir", "Ir", "Ir", "Ir", "Ir", "Ir", "Ir", "Ir", "Ir", "Si", "Ir", "Zr", "Zr", "Zr", "Zr", "Ir", "Zr", "Ir", "Ir", "Si", "Si", "Si", "Si", "Si", "Si", "Si", "Si", "Si", "C", "C", "C", "C", "C", "C", "C", "C", "C", "Si", "Si", "Si", "Si", "Si", "Si", "Si", "Si", "Si", "C", "C", "C", "C", "C", "C", "C", "C", "C", "Si", "Si", "Si", "Si", "Si", "Si", "Si", "Si", "Si", "C", "C", "C", "C", "C", "C", "C", "C", "C", "Si", "Si", "Si", "Si", "Si", "Si", "Si", "Si", "Si", "C", "C", "C", "C", "C", "C", "C", "C", "C", "Si", "Si", "Si", "Si", "Si", "Si", "Si", "Si", "Si", "C", "C", "C", "C", "C", "C", "C", "C", "C", "Si", "Si", "Si", "Si", "Si", "Si", "Si", "Si", "Si", "C", "C", "C", "C", "C", "C", "C", "C", "C", "Si", "Si", "Si", "Si", "Si", "Si", "Si", "Si", "Si", "C", "C", "C", "C", "C", "C", "C", "C", "C", "Si", "Si", "Si", "Si", "Si", "Si", "Si", "Si", "Si", "C", "C", "C", "C", "C", "C", "C", "C", "C", "Si", "Si", "Si", "Si", "Si", "Si", "Si", "Si", "Si", "Ir", "Ir", "Ir", "Ir", "Ir", "Ir", "Ir", "Ir", "Ir", "Ir", "Ir", "Ir", "Zr", "Zr", "Ir", "Ir", "Zr", "Zr", "Zr", "Ir", "Ir", "Ir", "Ir", "Ir", "Ir", "Ir", "Ir", "Ir", "Ir", "Ir", "Zr", "Zr", "Zr", "Zr", "Zr", "Ir", "Ir", "Ir", "Ir", "Ir", "Ir", "Ir", "Ir", "Ir", "Ir", "Ir", "Ir", "Ir", "Ir", "Ir", "Zr", "Zr", "Zr", "Zr", "Zr", "Ir", "Ir", "Ir", "Ir", "Ir"], "cartesian_positions_angstrom": [[-2.129, 4.384, -14.713], [0.147, 5.71, -14.724], [-6.312, 11.627, -14.758], [-1.241, 8.122, -14.712], [-8.657, 10.267, -14.744], [-3.527, 6.823, -14.691], [-0.765, 2.001, -14.687], [1.525, 3.314, -14.683], [-2.635, 10.47, -14.698], [-4.886, 9.18, -14.673], [-6.76, 9.711, -13.363], [-3.952, 4.947, -12.796], [1.913, 5.25, -12.759], [-5.363, 7.184, -12.756], [1.144, 1.376, -12.695], [-1.63, 6.256, -12.666], [3.382, 2.816, -12.709], [-4.528, 11.152, -12.674], [-0.304, 3.769, -12.561], [-3.154, 8.708, -12.508], [-3.257, 5.257, -10.525], [4.437, 2.682, -10.506], [-0.024, 5.232, -10.448], [-6.234, 10.635, -10.472], [-1.64, 8.078, -10.434], [-3.011, 10.516, -10.395], [1.549, 2.85, -10.414], [-1.391, 2.764, -10.324], [-4.465, 8.1, -10.325], [-1.606, 6.21, -9.938], [-4.621, 11.514, -9.906], [1.461, 0.94, -9.935], [1.527, 6.185, -9.806], [-6.146, 8.88, -9.807], [-4.669, 6.273, -9.785], [3.07, 3.643, -9.676], [0.049, 3.593, -9.559], [-3.042, 8.9, -9.513], [-1.574, 6.215, -7.959], [-4.626, 11.533, -7.945], [1.499, 0.913, -7.954], [1.525, 6.204, -7.898], [-6.161, 8.883, -7.888], [-4.645, 6.239, -7.885], [3.063, 3.587, -7.828], [0.006, 3.571, -7.757], [-3.076, 8.889, -7.728], [-7.712, 9.783, -7.314], [-0.03, 7.104, -7.302], [-6.167, 12.427, -7.306], [-1.569, 4.459, -7.252], [-4.644, 9.788, -7.231], [-3.089, 7.084, -7.234], [0.002, 1.776, -7.213], [-6.148, 7.132, -7.195], [1.539, 4.465, -7.181], [0.003, 1.772, -5.338], [-7.703, 9.775, -5.382], [-6.16, 12.426, -5.379], [-6.147, 7.118, -5.328], [-4.634, 9.782, -5.345], [-0.017, 7.102, -5.377], [-3.08, 7.089, -5.348], [1.537, 4.455, -5.322], [-1.558, 4.453, -5.355], [1.54, 0.886, -4.724], [-6.166, 8.893, -4.715], [-4.62, 11.555, -4.728], [-4.619, 6.211, -4.715], [-3.086, 8.881, -4.723], [-3.088, 3.566, -4.714], [-1.541, 6.219, -4.716], [3.073, 3.546, -4.717], [-0.011, 3.556, -4.716], [1.538, 0.888, -2.832], [-6.152, 8.879, -2.832], [-4.614, 11.543, -2.832], [-4.614, 6.215, -2.832], [-3.076, 8.879, -2.832], [-3.076, 3.552, -2.832], [-1.538, 6.215, -2.832], [3.076, 3.552, -2.832], [0.0, 3.552, -2.832], [-6.152, 10.655, -2.209], [-4.614, 7.991, -2.209], [-3.076, 10.655, -2.209], [-3.076, 5.327, -2.209], [-1.538, 7.991, -2.209], [-1.538, 2.664, -2.209], [0.0, 5.327, -2.209], [0.0, 0.0, -2.209], [1.538, 2.664, -2.209], [-6.152, 10.655, -0.315], [-4.614, 7.991, -0.315], [-3.076, 10.655, -0.315], [-3.076, 5.327, -0.315], [-1.538, 7.991, -0.315], [-1.538, 2.664, -0.315], [0.0, 5.327, -0.315], [0.0, 0.0, -0.315], [1.538, 2.664, -0.315], [1.538, 0.888, 0.315], [-6.152, 8.879, 0.315], [-4.614, 11.543, 0.315], [-4.614, 6.215, 0.315], [-3.076, 8.879, 0.315], [-3.076, 3.552, 0.315], [-1.538, 6.215, 0.315], [3.076, 3.552, 0.315], [0.0, 3.552, 0.315], [1.538, 0.888, 2.203], [-6.152, 8.879, 2.203], [-4.614, 11.543, 2.203], [-4.614, 6.215, 2.203], [-3.076, 8.879, 2.203], [-3.076, 3.552, 2.203], [-1.538, 6.215, 2.203], [3.076, 3.552, 2.203], [0.0, 3.552, 2.203], [0.0, 1.776, 2.826], [-7.69, 9.767, 2.826], [-6.152, 12.431, 2.826], [-6.152, 7.103, 2.826], [-4.614, 9.767, 2.826], [0.0, 7.103, 2.826], [-3.076, 7.103, 2.826], [1.538, 4.44, 2.826], [-1.538, 4.44, 2.826], [0.004, 1.768, 4.712], [-7.691, 9.766, 4.73], [-6.145, 12.432, 4.742], [-6.157, 7.111, 4.713], [-4.609, 9.772, 4.743], [-0.01, 7.112, 4.702], [-3.074, 7.092, 4.709], [1.529, 4.446, 4.709], [-1.536, 4.426, 4.702], [1.541, 0.882, 5.358], [-6.155, 8.885, 5.358], [-4.602, 11.55, 5.426], [-4.627, 6.23, 5.335], [-3.063, 8.856, 5.353], [-3.094, 3.571, 5.326], [-1.529, 6.19, 5.325], [3.062, 3.574, 5.353], [0.006, 3.533, 5.335], [-3.114, 3.605, 7.196], [-1.511, 6.155, 7.196], [-4.634, 6.242, 7.211], [0.013, 3.52, 7.211], [-7.687, 11.541, 7.243], [-6.152, 8.881, 7.244], [3.036, 3.608, 7.235], [-3.047, 8.815, 7.236], [-4.606, 11.548, 7.372], [-3.109, 5.409, 7.833], [0.053, 5.257, 7.833], [-1.593, 2.782, 7.843], [-1.462, 7.884, 7.843], [-4.63, 8.027, 7.88], [1.562, 2.632, 7.88], [-0.044, 0.104, 7.898], [-3.009, 10.564, 7.898], [-6.168, 10.645, 7.922], [-1.84, 3.251, 9.684], [-1.174, 7.439, 9.684], [-0.323, 0.634, 9.718], [-2.693, 10.056, 9.718], [-3.296, 5.782, 9.693], [0.281, 4.907, 9.694], [-4.753, 8.28, 9.771], [1.723, 2.4, 9.769], [-6.157, 10.652, 9.826], [0.797, 6.675, 11.084], [-1.51, 5.342, 11.091], [-2.919, 7.78, 11.122], [2.201, 4.237, 11.13], [-0.106, 2.903, 11.127], [-5.225, 6.446, 11.137], [-5.67, 12.491, 11.281], [-4.32, 10.154, 11.285], [-6.595, 8.836, 11.303], [-7.948, 11.179, 11.309], [-3.374, 5.898, 13.236], [0.347, 4.781, 13.238], [-1.986, 3.494, 13.329], [-1.042, 7.185, 13.329], [-0.604, 1.097, 13.286], [-2.424, 9.58, 13.286], [1.728, 2.388, 13.369], [-4.755, 8.293, 13.368], [-3.826, 11.996, 13.382], [-6.131, 10.666, 13.372], [-2.892, 7.729, 15.335], [0.792, 6.669, 15.31], [-5.672, 12.541, 15.368], [-6.589, 8.793, 15.362], [-0.138, 2.949, 15.332], [-4.278, 10.126, 15.366], [-5.202, 6.394, 15.333], [2.171, 4.284, 15.336], [-7.982, 11.208, 15.366], [-1.515, 5.338, 15.311], [-4.742, 8.26, 17.382], [-1.054, 7.202, 17.375], [1.71, 2.415, 17.385], [-3.822, 11.999, 17.4], [-1.979, 3.477, 17.378], [-2.433, 9.591, 17.373], [-3.358, 5.863, 17.357], [-0.599, 1.089, 17.376], [-6.13, 10.667, 17.39], [0.324, 4.812, 17.37], [-2.901, 7.738, 19.407], [0.788, 6.664, 19.411], [-5.671, 12.532, 19.421], [-6.586, 8.8, 19.424], [-0.13, 2.948, 19.418], [-4.283, 10.13, 19.421], [-5.208, 6.406, 19.413], [2.169, 4.275, 19.414], [-7.97, 11.201, 19.427], [-1.514, 5.337, 19.412], [-4.737, 8.259, 21.448], [-1.072, 7.225, 21.41], [1.72, 2.404, 21.437], [-3.817, 11.998, 21.424], [-1.975, 3.464, 21.404], [-2.439, 9.6, 21.45], [-3.368, 5.878, 21.429], [-0.591, 1.071, 21.447], [-6.116, 10.665, 21.474], [0.325, 4.805, 21.497]]}}, {"contact_face": "(110)", "contact_strains_percent": [3.7, -4.8], "area_angstrom2": 65.5, "formula": "C72Ir41Si78Zr14", "electron_barrier_eV": 2.11, "hole_barrier_eV": 1.02, "interface_energy_J_per_m2": 1.4, "rough_electron_barrier_at_the_opposite_face_eV": 0.98, "k_mesh": [6, 2, 1], "largest_force_eV_per_angstrom": 0.088, "relaxation_settled": true, "thickest_mixed_layer_angstrom": 0.6, "contact_atoms": 55, "contact_atoms_over_3.6_angstrom_from_the_semiconductors": 32, "structure_from_the_learned_potential": {"lattice_angstrom": [[4.614, 2.664, 0.0], [-6.152, 10.655, 0.0], [-1.856, 0.99, 37.247]], "species": ["Ir", "Ir", "Ir", "Ir", "Ir", "Ir", "Zr", "Zr", "Zr", "Ir", "Ir", "Ir", "Si", "Ir", "Ir", "Ir", "Ir", "Si", "Si", "Si", "Si", "Si", "Si", "Si", "Si", "C", "C", "C", "C", "C", "C", "C", "C", "Si", "Si", "Si", "Si", "Si", "Si", "Si", "Si", "C", "C", "C", "C", "C", "C", "C", "C", "Si", "Si", "Si", "Si", "Si", "Si", "Si", "Si", "C", "C", "C", "C", "C", "C", "C", "C", "Si", "Si", "Si", "Si", "Si", "Si", "Si", "Si", "C", "C", "C", "C", "C", "C", "C", "C", "Si", "Si", "Si", "Si", "Si", "Si", "Si", "Si", "C", "C", "C", "C", "C", "C", "C", "C", "Si", "Si", "Si", "Si", "Si", "Si", "Si", "Si", "C", "C", "C", "C", "C", "C", "C", "C", "Si", "Si", "Si", "Si", "Si", "Si", "Si", "Si", "C", "C", "C", "C", "C", "C", "C", "C", "Si", "Si", "Si", "Si", "Si", "Si", "Si", "Si", "C", "C", "C", "C", "C", "C", "C", "C", "Si", "Si", "Si", "Si", "Si", "Si", "Si", "Si", "C", "C", "C", "C", "C", "C", "C", "C", "Si", "Si", "Si", "Si", "Si", "Ir", "Zr", "Zr", "Ir", "Ir", "Ir", "Ir", "Ir", "Ir", "Ir", "Zr", "Ir", "Zr", "Zr", "Ir", "Ir", "Ir", "Ir", "Ir", "Ir", "Ir", "Ir", "Ir", "Ir", "Zr", "Zr", "Zr", "Ir", "Ir", "Ir", "Ir", "Ir", "Ir", "Ir", "Ir", "Ir", "Zr", "Zr", "Zr"], "cartesian_positions_angstrom": [[-2.361, 12.444, -14.938], [-2.628, 7.56, -14.86], [-0.573, 4.077, -14.877], [1.742, 5.402, -14.867], [-4.644, 11.118, -14.752], [-0.278, 8.927, -14.724], [1.583, 3.001, -13.584], [-2.48, 9.878, -13.442], [-0.531, 6.511, -13.452], [-0.689, 1.57, -13.442], [-2.724, 5.096, -13.35], [-4.848, 8.718, -13.245], [-2.093, 12.666, -12.573], [1.712, 5.398, -12.188], [-0.524, 3.943, -12.176], [-0.095, 8.966, -12.054], [-4.459, 11.382, -12.011], [-3.04, 5.335, -10.544], [-4.618, 8.073, -10.481], [1.542, 2.691, -10.46], [-1.508, 8.037, -10.409], [-0.019, 5.353, -10.367], [3.081, 5.28, -10.314], [-3.037, 10.659, -10.294], [-1.556, 13.299, -10.281], [-1.551, 6.255, -9.826], [1.533, 6.247, -9.796], [-3.063, 8.88, -9.791], [0.008, 3.541, -9.762], [0.039, 8.912, -9.762], [3.069, 3.526, -9.727], [1.531, 0.904, -9.714], [-1.517, 11.537, -9.707], [-1.55, 6.23, -7.907], [0.01, 8.889, -7.898], [1.531, 6.225, -7.885], [-3.071, 8.874, -7.878], [-0.007, 3.554, -7.863], [3.069, 3.543, -7.84], [-1.524, 11.536, -7.83], [-4.607, 11.546, -7.838], [-0.007, 7.109, -7.283], [-1.545, 4.452, -7.278], [1.53, 4.448, -7.26], [-3.076, 7.106, -7.264], [-0.004, 1.778, -7.25], [-1.532, 9.756, -7.256], [-4.602, 9.768, -7.244], [-3.071, 12.427, -7.232], [-3.075, 12.43, -5.337], [-0.001, 1.78, -5.344], [-1.535, 9.762, -5.352], [-4.607, 9.767, -5.343], [-0.003, 7.108, -5.366], [-3.075, 7.103, -5.358], [1.534, 4.446, -5.351], [-1.542, 4.447, -5.362], [-1.535, 11.541, -4.724], [1.536, 0.889, -4.721], [0.003, 8.878, -4.728], [-3.072, 8.877, -4.725], [1.535, 6.221, -4.733], [-1.536, 6.218, -4.732], [3.073, 3.555, -4.725], [-0.004, 3.557, -4.73], [-1.538, 11.543, -2.832], [1.538, 0.888, -2.832], [0.0, 8.879, -2.832], [-3.076, 8.879, -2.832], [1.538, 6.215, -2.832], [-1.538, 6.215, -2.832], [3.076, 3.552, -2.832], [0.0, 3.552, -2.832], [0.0, 10.655, -2.209], [-3.076, 10.655, -2.209], [-3.076, 5.327, -2.209], [-1.538, 7.991, -2.209], [-1.538, 2.664, -2.209], [0.0, 5.327, -2.209], [0.0, 0.0, -2.209], [1.538, 2.664, -2.209], [0.0, 10.655, -0.315], [-3.076, 10.655, -0.315], [-3.076, 5.327, -0.315], [-1.538, 7.991, -0.315], [-1.538, 2.664, -0.315], [0.0, 5.327, -0.315], [0.0, 0.0, -0.315], [1.538, 2.664, -0.315], [-1.538, 11.543, 0.315], [1.538, 0.888, 0.315], [0.0, 8.879, 0.315], [-3.076, 8.879, 0.315], [1.538, 6.215, 0.315], [-1.538, 6.215, 0.315], [3.076, 3.552, 0.315], [0.0, 3.552, 0.315], [-1.538, 11.543, 2.203], [1.538, 0.888, 2.203], [0.0, 8.879, 2.203], [-3.076, 8.879, 2.203], [1.538, 6.215, 2.203], [-1.538, 6.215, 2.203], [3.076, 3.552, 2.203], [0.0, 3.552, 2.203], [-3.076, 12.431, 2.826], [0.0, 1.776, 2.826], [-1.538, 9.767, 2.826], [-4.614, 9.767, 2.826], [0.0, 7.103, 2.826], [-3.076, 7.103, 2.826], [1.538, 4.44, 2.826], [-1.538, 4.44, 2.826], [-3.081, 12.429, 4.732], [-0.002, 1.772, 4.732], [-1.537, 9.771, 4.721], [-4.618, 9.771, 4.726], [0.004, 7.102, 4.717], [-3.073, 7.105, 4.716], [1.54, 4.435, 4.727], [-1.534, 4.435, 4.721], [-1.541, 11.545, 5.361], [1.533, 0.885, 5.375], [0.002, 8.881, 5.339], [-3.077, 8.883, 5.344], [1.54, 6.214, 5.347], [-1.536, 6.213, 5.338], [3.076, 3.546, 5.368], [0.002, 3.547, 5.359], [-1.536, 6.211, 7.223], [-3.074, 8.882, 7.229], [0.005, 8.878, 7.223], [1.54, 6.214, 7.237], [-1.541, 11.547, 7.255], [0.005, 3.544, 7.257], [3.072, 3.542, 7.271], [1.531, 0.886, 7.282], [-1.538, 7.989, 7.822], [-4.611, 7.994, 7.845], [-3.072, 5.329, 7.843], [0.0, 5.328, 7.85], [3.073, 5.325, 7.866], [-3.071, 10.65, 7.881], [1.539, 2.658, 7.9], [-1.546, 13.307, 7.923], [-1.509, 7.992, 9.704], [-4.591, 7.958, 9.733], [0.001, 5.312, 9.747], [-3.087, 5.342, 9.752], [-1.528, 2.687, 9.767], [-3.093, 10.646, 9.782], [1.516, 2.65, 9.832], [0.005, 0.004, 9.856], [0.0, 8.868, 10.328], [1.522, 6.24, 10.348], [-1.531, 6.216, 10.344], [-3.065, 8.859, 10.368], [-0.007, 3.564, 10.383], [-4.602, 11.526, 10.432], [3.06, 3.571, 10.431], [-1.525, 11.505, 10.44], [-1.602, 6.55, 12.201], [-1.234, 10.918, 12.211], [-2.79, 8.547, 12.227], [1.536, 6.186, 12.25], [2.825, 3.968, 12.289], [-0.2, 8.767, 12.512], [-0.149, 3.789, 12.688], [-4.42, 11.18, 12.717], [-2.396, 5.071, 13.9], [-4.421, 8.61, 13.989], [-0.08, 6.324, 14.013], [-0.319, 1.471, 14.096], [1.954, 2.776, 14.085], [-2.208, 9.962, 14.094], [-2.271, 7.474, 15.393], [-2.007, 12.362, 15.435], [-0.223, 3.93, 15.434], [2.088, 5.268, 15.421], [0.035, 8.814, 15.432], [-4.31, 11.006, 15.479], [-0.366, 1.472, 16.868], [-2.401, 5.032, 16.772], [-4.453, 8.579, 16.832], [1.954, 2.808, 16.841], [-0.088, 6.362, 16.795], [-2.138, 9.921, 16.849], [2.069, 5.259, 18.204], [0.03, 8.797, 18.209], [-2.022, 12.348, 18.225], [-0.239, 3.924, 18.206], [-2.278, 7.471, 18.176], [-4.332, 11.018, 18.252], [1.952, 2.812, 19.59], [-0.107, 6.368, 19.612], [-2.145, 9.91, 19.635], [-0.354, 1.469, 19.665], [-2.415, 5.039, 19.6], [-4.449, 8.576, 19.637], [-0.229, 3.927, 20.967], [-2.283, 7.485, 21.026], [-4.32, 11.002, 21.056], [2.079, 5.266, 21.021], [0.026, 8.798, 21.001], [-2.022, 12.353, 21.043]]}, "structure_relaxed_in_r2scan": {"lattice_angstrom": [[4.614, 2.664, 0.0], [-6.152, 10.655, 0.0], [-1.844, 1.021, 37.246]], "species": ["Ir", "Ir", "Ir", "Ir", "Ir", "Ir", "Zr", "Zr", "Zr", "Ir", "Ir", "Ir", "Si", "Ir", "Ir", "Ir", "Ir", "Si", "Si", "Si", "Si", "Si", "Si", "Si", "Si", "C", "C", "C", "C", "C", "C", "C", "C", "Si", "Si", "Si", "Si", "Si", "Si", "Si", "Si", "C", "C", "C", "C", "C", "C", "C", "C", "Si", "Si", "Si", "Si", "Si", "Si", "Si", "Si", "C", "C", "C", "C", "C", "C", "C", "C", "Si", "Si", "Si", "Si", "Si", "Si", "Si", "Si", "C", "C", "C", "C", "C", "C", "C", "C", "Si", "Si", "Si", "Si", "Si", "Si", "Si", "Si", "C", "C", "C", "C", "C", "C", "C", "C", "Si", "Si", "Si", "Si", "Si", "Si", "Si", "Si", "C", "C", "C", "C", "C", "C", "C", "C", "Si", "Si", "Si", "Si", "Si", "Si", "Si", "Si", "C", "C", "C", "C", "C", "C", "C", "C", "Si", "Si", "Si", "Si", "Si", "Si", "Si", "Si", "C", "C", "C", "C", "C", "C", "C", "C", "Si", "Si", "Si", "Si", "Si", "Si", "Si", "Si", "C", "C", "C", "C", "C", "C", "C", "C", "Si", "Si", "Si", "Si", "Si", "Ir", "Zr", "Zr", "Ir", "Ir", "Ir", "Ir", "Ir", "Ir", "Ir", "Zr", "Ir", "Zr", "Zr", "Ir", "Ir", "Ir", "Ir", "Ir", "Ir", "Ir", "Ir", "Ir", "Ir", "Zr", "Zr", "Zr", "Ir", "Ir", "Ir", "Ir", "Ir", "Ir", "Ir", "Ir", "Ir", "Zr", "Zr", "Zr"], "cartesian_positions_angstrom": [[-2.368, 12.417, -14.955], [-2.628, 7.522, -14.85], [-0.57, 4.044, -14.896], [1.73, 5.368, -14.924], [-4.643, 11.086, -14.773], [-0.288, 8.897, -14.725], [1.592, 2.952, -13.593], [-2.484, 9.873, -13.456], [-0.505, 6.473, -13.502], [-0.698, 1.56, -13.496], [-2.712, 5.024, -13.35], [-4.84, 8.681, -13.266], [-2.028, 12.694, -12.626], [1.748, 5.295, -12.224], [-0.518, 3.929, -12.183], [-0.078, 8.942, -12.05], [-4.504, 11.335, -12.018], [-3.038, 5.343, -10.533], [-4.61, 8.076, -10.506], [1.537, 2.707, -10.472], [-1.502, 8.034, -10.413], [-0.018, 5.352, -10.378], [3.069, 5.298, -10.312], [-3.03, 10.653, -10.326], [-1.547, 13.305, -10.282], [-1.544, 6.257, -9.809], [1.531, 6.257, -9.781], [-3.059, 8.879, -9.791], [0.003, 3.543, -9.75], [0.041, 8.928, -9.77], [3.079, 3.536, -9.732], [1.544, 0.912, -9.724], [-1.512, 11.543, -9.722], [-1.55, 6.236, -7.901], [0.011, 8.897, -7.905], [1.525, 6.231, -7.875], [-3.071, 8.873, -7.883], [-0.012, 3.552, -7.854], [3.069, 3.542, -7.845], [-1.522, 11.534, -7.845], [-4.606, 11.55, -7.843], [-0.008, 7.118, -7.273], [-1.546, 4.454, -7.268], [1.53, 4.448, -7.258], [-3.077, 7.108, -7.255], [-0.003, 1.776, -7.244], [-1.533, 9.759, -7.254], [-4.603, 9.771, -7.246], [-3.069, 12.426, -7.232], [-3.074, 12.429, -5.339], [-0.0, 1.778, -5.343], [-1.536, 9.762, -5.354], [-4.608, 9.767, -5.347], [-0.005, 7.11, -5.363], [-3.077, 7.105, -5.356], [1.534, 4.446, -5.351], [-1.543, 4.448, -5.359], [-1.534, 11.541, -4.725], [1.537, 0.888, -4.722], [0.002, 8.88, -4.727], [-3.074, 8.879, -4.724], [1.534, 6.221, -4.732], [-1.538, 6.219, -4.73], [3.073, 3.554, -4.725], [-0.004, 3.556, -4.729], [-1.538, 11.543, -2.832], [1.538, 0.888, -2.832], [0.0, 8.879, -2.832], [-3.076, 8.879, -2.832], [1.538, 6.215, -2.832], [-1.538, 6.215, -2.832], [3.076, 3.552, -2.832], [0.0, 3.552, -2.832], [0.0, 10.655, -2.209], [-3.076, 10.655, -2.209], [-3.076, 5.327, -2.209], [-1.538, 7.991, -2.209], [-1.538, 2.664, -2.209], [0.0, 5.327, -2.209], [0.0, 0.0, -2.209], [1.538, 2.664, -2.209], [0.0, 10.655, -0.315], [-3.076, 10.655, -0.315], [-3.076, 5.327, -0.315], [-1.538, 7.991, -0.315], [-1.538, 2.664, -0.315], [0.0, 5.327, -0.315], [0.0, 0.0, -0.315], [1.538, 2.664, -0.315], [-1.538, 11.543, 0.315], [1.538, 0.888, 0.315], [0.0, 8.879, 0.315], [-3.076, 8.879, 0.315], [1.538, 6.215, 0.315], [-1.538, 6.215, 0.315], [3.076, 3.552, 0.315], [0.0, 3.552, 0.315], [-1.538, 11.543, 2.203], [1.538, 0.888, 2.203], [0.0, 8.879, 2.203], [-3.076, 8.879, 2.203], [1.538, 6.215, 2.203], [-1.538, 6.215, 2.203], [3.076, 3.552, 2.203], [0.0, 3.552, 2.203], [-3.076, 12.431, 2.826], [0.0, 1.776, 2.826], [-1.538, 9.767, 2.826], [-4.614, 9.767, 2.826], [0.0, 7.103, 2.826], [-3.076, 7.103, 2.826], [1.538, 4.44, 2.826], [-1.538, 4.44, 2.826], [-3.082, 12.429, 4.733], [-0.002, 1.772, 4.733], [-1.538, 9.771, 4.723], [-4.618, 9.771, 4.728], [0.002, 7.103, 4.719], [-3.074, 7.105, 4.719], [1.539, 4.436, 4.729], [-1.535, 4.436, 4.723], [-1.542, 11.546, 5.359], [1.532, 0.885, 5.372], [0.001, 8.882, 5.339], [-3.078, 8.883, 5.342], [1.539, 6.215, 5.345], [-1.536, 6.214, 5.338], [3.075, 3.546, 5.366], [0.002, 3.548, 5.356], [-1.538, 6.211, 7.224], [-3.076, 8.884, 7.229], [0.004, 8.88, 7.225], [1.537, 6.215, 7.237], [-1.542, 11.55, 7.256], [0.002, 3.546, 7.254], [3.068, 3.543, 7.271], [1.529, 0.886, 7.28], [-1.54, 7.99, 7.822], [-4.612, 7.997, 7.844], [-3.074, 5.331, 7.845], [-0.002, 5.33, 7.85], [3.069, 5.326, 7.861], [-3.071, 10.65, 7.881], [1.534, 2.659, 7.896], [-1.548, 13.31, 7.92], [-1.516, 7.992, 9.7], [-4.596, 7.956, 9.729], [-0.003, 5.313, 9.748], [-3.091, 5.335, 9.75], [-1.532, 2.688, 9.757], [-3.094, 10.644, 9.783], [1.513, 2.653, 9.827], [0.006, 0.008, 9.854], [-0.008, 8.868, 10.332], [1.516, 6.239, 10.354], [-1.541, 6.218, 10.35], [-3.07, 8.852, 10.376], [-0.016, 3.563, 10.391], [-4.601, 11.53, 10.434], [3.06, 3.572, 10.422], [-1.524, 11.506, 10.439], [-1.598, 6.523, 12.194], [-1.231, 10.924, 12.197], [-2.81, 8.557, 12.228], [1.563, 6.148, 12.236], [2.838, 3.945, 12.261], [-0.208, 8.773, 12.476], [-0.152, 3.793, 12.679], [-4.429, 11.166, 12.691], [-2.403, 5.066, 13.874], [-4.436, 8.61, 13.981], [-0.074, 6.338, 13.987], [-0.327, 1.47, 14.087], [1.954, 2.782, 14.08], [-2.202, 9.966, 14.076], [-2.261, 7.481, 15.384], [-2.006, 12.357, 15.459], [-0.217, 3.923, 15.405], [2.084, 5.277, 15.45], [0.049, 8.814, 15.429], [-4.315, 11.015, 15.449], [-0.352, 1.474, 16.858], [-2.399, 5.037, 16.781], [-4.448, 8.582, 16.832], [1.967, 2.816, 16.851], [-0.084, 6.367, 16.793], [-2.136, 9.923, 16.824], [2.078, 5.262, 18.194], [0.033, 8.811, 18.197], [-2.009, 12.347, 18.226], [-0.231, 3.928, 18.192], [-2.271, 7.478, 18.163], [-4.317, 11.014, 18.224], [1.964, 2.799, 19.58], [-0.11, 6.38, 19.589], [-2.14, 9.917, 19.607], [-0.343, 1.469, 19.632], [-2.41, 5.038, 19.587], [-4.437, 8.586, 19.622], [-0.219, 3.926, 20.967], [-2.285, 7.498, 21.008], [-4.304, 11.004, 21.052], [2.09, 5.257, 20.98], [0.025, 8.813, 20.98], [-2.0, 12.348, 21.027]]}}], "notes_on_the_results": {"notes": ["the search could add or remove atoms at the chemical potentials given, as if from a reservoir, and the interface energy includes what that gained; had the two crystals been their only source, with pure elements left over, the same cells would give 1.62 J/m², or less if those elements reacted in turn"]}, "run_times": ["structure search with the learned potential PET-MAD, 3 runs (74 to 233 atoms): 380 to 1,281 s each on 16 vCPUs (AMD EPYC, Intel Xeon).", "r²SCAN relaxation in our DFT code, 2 runs (205 to 233 atoms): 451 to 456 s each on 16 vCPUs (AMD EPYC).", "r²SCAN single point in our DFT code (233 atoms): 1,447 s on 16 vCPUs (AMD EPYC).", "r²SCAN single point in our DFT code (205 atoms): 146 s on 16 vCPUs (AMD EPYC)."]}